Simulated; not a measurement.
{"formula": "ZnO", "space_group": "P6_3mc", "property": "point defect", "of": {"defect": "N on O's site", "site": ["O", "2b", "1/3", "2/3", 0.9588]}, "method": {"name": "HSE06 supercell at one k-point, with the atoms held where r²SCAN left them after a search in PBEsol, and corrected for its size", "program": "VASP 6.6.1, with our DFT code for the band gap and the permittivities, and pydefect 0.10.1 for the correction"}, "notes": ["VASP then ran HSE06 on six of the defect's structures and on the perfect cell, with the atoms held. Those are the states that were stable in r²SCAN or might become so, and the hybrid hasn't tested any other charge. The valence-band top is the perfect cell's highest level, moved by r²SCAN's step from its k-point to the true top, and the gap of 2.4 eV is HSE06's by our DFT code.", "Only the nearest neighbours are listed, so longer bonds may be left out.", "The remaining notes are on the crystal's structure and ground state.", "A crystal with this formula and space group has been made, but this one began from another, predicted structure, and needn't have the same arrangement of atoms.", "The gap of an oxide of Zn, Cd, In or tetravalent Sn in r²SCAN is often half the real one."], "caution": "Some of these results are doubtful; see the notes after them.", "structure": {"cell": {"a": 3.224, "c": 15.732}, "sites": [["Zn", "2a", 0, 0, 0], ["Zn", "2b", "1/3", "2/3", 0.1665], ["Zn", "2b", "1/3", "2/3", 0.8333], ["O", "2a", 0, 0, 0.1252], ["O", "2b", "1/3", "2/3", 0.292], ["O", "2b", "1/3", "2/3", 0.9588]], "relaxed_in": "r²SCAN", "starting_structure": "a calculated one from the Open Quantum Materials Database"}, "values": {"host_band_gap_eV": 2.44, "stable_charges": null, "transition_levels": [{"charges": "+2/0", "above_valence_band_eV": null, "below_conduction_band_eV": null}, {"charges": "0/-1", "above_valence_band_eV": 1.45, "below_conduction_band_eV": 0.98}]}, "measured": ["Measured on ZnO (wurtzite, P63mc): defect level above the valence band 209 meV (for N, acceptor, bulk ZnO, DAP photoluminescence)."], "ground_state": {"method": "r²SCAN", "program": "our DFT code", "energy_above_hull_meV_per_atom": 6, "magnetic_order": "none"}, "notes_on_the_results": {"notes": ["Charges from +3 to −1 were calculated, in a supercell of 108 atoms whose images lie 9.7 Å apart. There, at one mean-value k-point, away from Γ, VASP relaxed 18 defect structures with PBEsol, and then, with r²SCAN, the best at each charge that the defect held. A relaxation stops, often at its first step in the second functional, once it is predicted to gain under 4 meV more in the first or 8 meV in the second, and that gain is counted. One that runs out of steps may have up to 50 meV left. The size correction (after Kumagai and Oba) uses a static permittivity of 9.1 to 9.4 by axis. Of three sites it is on the one that is lowest at a charge of −1, by 0.01 and 0.04 eV in PBEsol. Its other charges were started only there, and on another site its levels may differ.", "At a charge of +1 it was run only without spin, between two states that have spin. So a lower state there may have been missed, and the level that skips it isn't settled.", "As the Fermi level rises through the gap, the defect's charge seems to go from +2 to 0, then −1. (+2/0) isn't settled, and came out 0.22 eV above the valence-band top and 2.22 eV below the conduction-band bottom. It takes more than one electron at once (negative U), and there the charge +1 lies 0.64 eV higher. (0/−1) lies 1.45 eV above the valence-band top and 0.98 eV below the conduction-band bottom.", "Counting from the valence-band top, the study from r²SCAN's energies, in the same gap, has (+1/0) at 0.60 eV; (0/−1) at 1.65 eV. Not all of that study's levels are settled.", "At a charge of −1, it has 4 Zn at 1.91 Å, where O had 4 Zn at 1.97 Å. At a charge of 0, with one unpaired electron and 53% of the atoms' spin on one N, it has 4 Zn at 1.94 to 1.97 Å, where O had 4 Zn at 1.97 Å. At a charge of +2, with one unpaired electron and 80% of the atoms' spin on one N and one O, it has 1 O at 1.40 Å and 3 Zn at 1.93 to 2.10 Å, where O had 4 Zn at 1.97 Å (of which 1 Zn is now 3.30 Å away), and lies 1.0 Å off the site, and one O atom has moved 0.9 Å towards the defect's site.", "At a charge of +2, HSE06 leaves a force of 0.9 eV/Å, net of any in the perfect cell, on an atom, so that state might gain up to some tenths of an eV by relaxing.", "That near the valence-band top, and at so high a charge, (+2/0) may not lie in the gap at all, given the error of the correction for the cell's size.", "HSE06 often makes so wide a gap too narrow, by a few tenths of an eV or, in the widest, by over 2 eV, so levels may lie further from one edge or both than is given, and one just inside the true gap may be missed.", "The remaining notes are on the crystal's structure and ground state.", "The crystal lies 6 meV per atom above another structure of this formula, a measured one (COD 2300450) in space group P6_3mc too but with its atoms arranged differently."], "on_the_method": {"known_error": "Only two deep acceptors' levels were checked, which were 0.06 and 0.13 eV deeper than measured."}}, "run_times": {"this_property": ["Our DFT code, r²SCAN single point (12 atoms, 98 k-points): 8 s on 4 vCPUs (AMD EPYC).", "Our DFT code, HSE06 single point (12 atoms, 162 k-points): 40 s on 16 vCPUs (AMD EPYC).", "Our DFT code, r²SCAN single point with band energies (12 atoms, 162 k-points, bands at 4 k-points): 9 s on 4 vCPUs (AMD EPYC).", "Our DFT code, r²SCAN DFPT Γ-point phonons, permittivity and Born charges with their ground state (12 atoms, 200 k-points, 675-point k-mesh for the density and further k-points of its own for the field's response): 90 s on 16 vCPUs (AMD EPYC).", "pydefect, finite-size charge corrections, 29 runs: 3 to 7 s each on 4 vCPUs, summing to 1.7 min.", "Its runs, timed or not, include those on the perfect crystal, and the semilocal search for the defect's structures."]}}